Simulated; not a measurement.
{"formula": "Cu2MnO4", "space_group": "I4_1/amd", "property": "orbital make-up of the electronic states", "method": {"name": "r²SCAN+U (U = 3 eV on Cu and 1.7 eV on Mn), with Löwdin's projections of the states", "program": "our DFT code", "known_error": "In our tests on eleven compounds of Cr to Ni, VASP's U, which acts on other orbitals than our DFT code's, gave the d states 1 to 9 points more of the valence edge, in one made the lowest empty state another band's, and moved the d states' centre up by up to 0.4 eV and the anion's p down by up to 0.6 in the five where those were compared, while another choice of orbitals often changes a share by 10 to 60% of itself."}, "notes": ["Our DFT code projects the states on free atoms' orbitals, made orthogonal by Löwdin's method, and our own script averages over energy, so counts and shares are approximate.", "A shell's centre is the mean energy of the middle 80% of its filled states, over all its element's atoms, and its marks are the means around their 10% and 90% points. Its count includes its share of the bonds, so a formally empty shell has one too.", "What a shell has below the lowest energy that is counted, as in the 2s bands of N, O and F, is left out, so its count can be short.", "Energies are from the valence-band top, and states are counted down to −12 eV. A shell may have gaps between its marks, so its centre is a mean and needn't be a level. Weight in a distant band can pull a mark far out, and the centre too.", "The U lowers the filled states of the shell that it acts on and raises the empty ones, so these figures depend on its size.", "The shares of the highest filled and the lowest empty state are means over any states that are degenerate with them. Those within 0.3 eV can differ, since a flatter band nearby can outweigh that state.", "The rest of the states lies in shells that aren't named, such as most elements' outer s, or in no orbital, as between the atoms. Most metals' empty p shells aren't projected on, so their neighbours' counts and shares take in part of that weight.", "The remaining notes are on the crystal's structure and ground state.", "In our tests on oxides of divalent Mn or Ni, the gap in r²SCAN with a U was mostly too narrow, by up to 1.8 eV.", "r²SCAN+U can choose the wrong magnetic order, or give one to a crystal that really has none."], "caution": "The crystal's structure or ground state is in some doubt; see the notes after the results.", "values": {"filled_shells": {"Cu 3d": {"electrons_per_atom": 9.1, "centre_eV": -4.11, "lower_mark_eV": -6.1, "upper_mark_eV": -1.9}, "Mn 3d": {"electrons_per_atom": 5.1, "centre_eV": -2.64, "lower_mark_eV": -5.3, "upper_mark_eV": -0.4}, "O 2p": {"electrons_per_atom": 5.0, "centre_eV": -3.49, "lower_mark_eV": -6.1, "upper_mark_eV": -0.9}}, "shares_within_0.3_eV_of_the_valence_band_top_percent": {"O 2p": 57, "Mn 3d": 29, "Cu 3d": 11, "the rest": 3}, "shares_within_0.3_eV_of_the_conduction_band_bottom_percent": {"O 2p": 47, "Cu 3d": 41, "Mn 3d": 5, "the rest": 7}, "shares_of_the_highest_filled_state_percent": {"O 2p": 61, "Mn 3d": 28, "Cu 3d": 9, "the rest": 1}, "shares_of_the_lowest_empty_state_percent": {"Cu 3d": 46, "O 2p": 45, "Mn 3d": 3, "the rest": 7}}, "structure": {"origin_choice": 2, "cell": {"a": 5.483, "c": 10.554}, "sites": [["Cu", "8c", 0, 0, 0], ["Mn", "4b", 0, 0.25, 0.375], ["O", "16h", 0, 0.0239, 0.7462]], "relaxed_in": "r²SCAN+U (U = 3 eV on Cu and 1.7 eV on Mn)", "starting_structure": "a calculated one from the Alexandria database"}, "ground_state": {"method": "r²SCAN+U", "program": "our DFT code", "energy_above_hull_meV_per_atom": 244, "magnetic_order": "antiferromagnetic"}, "notes_on_the_results": {"notes": ["The remaining notes are on the crystal's structure and ground state.", "The electrons with a U may settle in several states, and this is the lowest that a search found in this cell."]}, "run_times": {"this_property": ["Our DFT code, r²SCAN+U single point with density of states (14 atoms, 6×6×6 k-mesh, 12×12×12 k-mesh for the density of states, spin-polarised): 59 s on 16 vCPUs (AMD EPYC)."]}}